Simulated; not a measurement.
{"formula": "GdCuGe", "space_group": "P6_3/mmc", "property": "surface energy and work function", "of": {"face": "(1 0 -1 2)", "termination": "CuGe, with 2 Gd at 0.44 Å beneath it as cut"}, "method": {"name": "r²SCAN on a slab", "program": "dft", "known_error": "In our r²SCAN tests on four faces of Fe and Ni, work functions were 0.25 to 1.0 eV too low, and Fe's mean surface energy matched measurement; other magnets' are untested."}, "notes": ["The slab was started in the crystal's magnetic order, and no other was tried at the face.", "The surface stress is rough: in our test on one face of a metal, it went from 0.8 to 1.9 N/m with the mesh and the thickness.", "The moments are sizes, for each element's outermost atoms, however deep those lie. Each is within a sphere whose radius is about 0.4 of its atom's shortest bond, so a change in that bond at the face changes the value by that alone.", "The cut breaks 13.5 Gd–Cu (3.09 Å), 13.5 Gd–Ge (3.09 Å) and 4.5 Cu–Ge (2.43 Å) bonds per nm², for the two new faces together.", "The slab is bare and stoichiometric. A learned potential (PET-OMat, with Tb for Gd) chose its cut and starting positions, from which r²SCAN relaxed it, with its middle held. A reconstruction may have been missed, and no other thickness was tried.", "The remaining notes are on the crystal's structure and ground state.", "r²SCAN can choose the wrong magnetic order in a metal."], "caution": "The crystal's structure or ground state is in some doubt; see the notes after the results.", "values": {"surface_energy_J_per_m2": 1.27, "work_function_eV": 3.93, "tensile_surface_stress_averaged_over_directions_N_per_m": 0.8, "outer_atoms_move_out_from_slab_middle_A": {"Ge": -0.12, "Cu": -0.2}, "moment_within_spheres_of_topmost_atoms_μB": {"Gd": 7.12}, "their_moment_within_spheres_in_the_crystal_μB": {"Gd": 7.09}}, "structure": {"cell": {"a": 4.205, "c": 7.67}, "sites": [["Gd", "2a", 0, 0, 0], ["Cu", "2c", "1/3", "2/3", 0.25], ["Ge", "2d", "1/3", "2/3", 0.75]], "relaxed_in": "r²SCAN", "starting_structure": "a calculated one from the Open Quantum Materials Database", "slab": {"atoms": 48, "thickness_A": 10.6, "surface_cell": {"a": 4.2, "b": 21.15, "gamma": 90.0}}}, "ground_state": {"method": "r²SCAN", "program": "dft", "energy_above_hull_meV_per_atom": 0, "magnetic_order": "antiferromagnetic", "kind_of_order_is_decided_in_this_method": false}, "notes_on_the_results": {"notes": ["The remaining notes are on the crystal's structure and ground state.", "The magnetic order is undecided, since the lowest states are too close to rank with confidence."]}, "run_times": {"this_property": ["The learned potential PET-OMat, first guess at the structure, which DFT may not use (12 atoms): 8 s on 4 vCPUs (AMD EPYC).", "The learned potential PET-OMat, screening and relaxations of candidate slabs, 3 runs (at most 96 atoms): from 27 s (1 face) to 3.6 min (13 faces) on 16 vCPUs, summing to 5.0 min.", "r²SCAN relaxation in a fixed cell, 5 runs (spin-polarised, cell with vacuum, 5 steps): from 46 s (12 atoms, 81 k-points) to 8.5 min (48 atoms, 18 k-points) on 16 vCPUs (Intel Xeon), summing to 21 min.", "r²SCAN single point, 9 runs (spin-polarised): from 42 s (12 atoms, 169 k-points, cell with vacuum) to 7.4 min (48 atoms, 39 k-points, cell with vacuum) on 16 vCPUs (Intel Xeon), summing to 34 min.", "Together these used 16 vCPU-hours.", "These runs were for 5 cuts of its faces together."]}}